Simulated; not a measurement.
{"material": "amorphous Si₃₅Ba₃₃Al₃₂ oxynitride with 24% N", "family": "silicate glasses and oxynitrides", "design": {"base": "Al", "second": "Si", "second_percent": 35, "third": "Ba", "third_percent": 33, "fourth": null, "fourth_percent": 0, "nitrogen": 24}, "nominal_atomic_percent": {"Al": 13.63, "Ba": 14.05, "N": 13.78, "O": 43.63, "Si": 14.9}, "method": "The learned potential PET-MAD-S 1.6 cooled 6 melts of about 101 atoms (starting temperature 3900 to 4400 K) at 87 to 96 K/ps, with its pressure corrected to DFT's, to 45% of their starting temperature, and then to 300 K in a few ps. r²SCAN+rVV10 then relaxed each glass's atoms and volume at 0 K. Springs kept the hot anions from pairing. So fast a quench leaves more disorder than a real glass has, and the composition may really crystallise or unmix. VASP then calculated the cells in r²SCAN+rVV10 at one k-point, without spin. A cell counts as relaxed if no force is over 0.15 eV/Å. A learned potential proposes how the ions follow a strain or a field, and directions in which it slides are pinned. That can leave one cell's modulus a fifth too high. The moduli are Voigt's averages, an upper bound. Neighbours are counted within 1.32 times the cation's usual distance to its three nearest anions, and their means are over the cations. The mean bond length averages each kind of bond's median. The formation energy is from the elements' crystals and molecules, whose runs had their own cutoff and k-meshes, with no correction. The electrons' responses are plain r²SCAN's. The spectrum is of independent electrons on a finer mesh, with the empty bands raised by HSE06's shift. Tauc's line is fitted where α is 30,000 to 200,000 per cm, and no gap is given where it ends well below the cells' lowest transitions. The index is at 633 nm, from ε∞ in a finite field, with that spectrum's dispersion.", "check_against_measurements": {"summary": "Against measurements on dense films and bulk glasses of oxides and oxynitrides, this method's mean error, and its root-mean-square error in a change, were: density 1% low and 5% (45 cases); Young's modulus 18% low and 21% (29 cases); index 1% high and 3% (34 cases); dielectric constant κ 3% low and 37% (76 cases); Tauc gap 13% low and 23% (31 cases, and 1 with no value). Over amorphous materials of all sorts, they were 1% high and 2% for 50 bond lengths, and 1% high and 13% for 53 coordination numbers. No formation energy or thermal conductivity was compared.", "properties": {"density": {"bar": "met", "least_change_taken_as_resolved": "12%"}, "Young's modulus": {"bar": "missed, with an error in a change of 21% (23% among films), against a bar of 11% and 64% for predicting no change", "least_change_taken_as_resolved": "26%"}, "refractive index": {"bar": "missed, with an error in a change of 4.1% among films, against a bar of 3.5% and 19% for predicting no change", "least_change_taken_as_resolved": "7%"}, "dielectric constant κ": {"bar": "missed, with an error in a change of 37% (45% among films), against a bar of 15% and 90% for predicting no change", "least_change_taken_as_resolved": "45%"}, "Tauc gap": {"bar": "missed, with an error in a change of 23%, against a bar of 9% and 39% for predicting no change", "least_change_taken_as_resolved": "26%"}, "mean bond length": {"bar": "missed, with an error in a change of 2.7% among films, against a bar of 2% and 22% for predicting no change", "least_change_taken_as_resolved": "4%"}, "mean coordination number": {"bar": "missed, with an error in a change of 13% (15% among films), against a bar of 10% and 69% for predicting no change", "least_change_taken_as_resolved": "17%"}}}, "density_g_per_cm3": {"mean": 3.933, "standard_error": 0.022, "cells": 6}, "youngs_modulus_gpa": {"mean": 79.066, "standard_error": 3.099, "cells": 6}, "refractive_index": {"mean": 1.768, "standard_error": 0.003, "cells": 4}, "static_dielectric_constant": {"mean": 10.958, "standard_error": 0.589, "cells": 4}, "tauc_gap_ev": {"mean": 4.712, "standard_error": 0.094, "cells": 4}, "mean_coordination": {"mean": 5.167, "standard_error": 0.078, "cells": 6}, "mean_bond_length_angstrom": {"mean": 2.258, "standard_error": 0.013, "cells": 6}, "formation_energy_ev_per_atom": {"mean": -2.717, "standard_error": 0.006, "cells": 6}, "reuss_lower_bound_on_youngs_modulus_gpa": 72.753, "neighbours": {"Al": {"N": {"number": 1.229, "median_distance_angstrom": 1.851}, "O": {"number": 2.855, "median_distance_angstrom": 1.781}}, "Ba": {"N": {"number": 1.4, "median_distance_angstrom": 2.924}, "O": {"number": 6.071, "median_distance_angstrom": 2.817}}, "N": {"Al": {"number": 1.229, "median_distance_angstrom": 1.851}, "Ba": {"number": 1.434, "median_distance_angstrom": 2.924}, "Si": {"number": 1.41, "median_distance_angstrom": 1.707}}, "O": {"Al": {"number": 0.894, "median_distance_angstrom": 1.781}, "Ba": {"number": 1.947, "median_distance_angstrom": 2.817}, "Si": {"number": 0.913, "median_distance_angstrom": 1.644}}, "Si": {"N": {"number": 1.3, "median_distance_angstrom": 1.707}, "O": {"number": 2.689, "median_distance_angstrom": 1.644}}}, "spectrum": {"note": "Near and below the gap it includes the defect states that so fast a quench leaves.", "photon_energy_ev": [3.7, 4.2, 4.7, 5.2, 5.7, 6.2, 6.7, 7.2, 7.7], "epsilon_2": [0.0, 0.012, 0.054, 0.153, 0.33, 0.738, 1.141, 1.545, 1.992]}, "notes_on_the_results": {"remarks": ["HSE06's highest filled and lowest empty levels at Γ, which may be a defect's, lie 3.76, 4.19, 4.21, 4.03 eV apart in the cells. It puts the six levels on each side of the gap 0.92 eV further apart, on average, than r²SCAN does.", "Tauc's line is fitted to the cells' mean r²SCAN spectrum of independent electrons, raised by that much, where α is 30,000 to 200,000 cm⁻¹. α first reaches 10,000 cm⁻¹ at 5.00 eV and 100,000 cm⁻¹ at 6.15 eV.", "The cells' own indices are 1.773, 1.761, 1.773, 1.763, and those cells' mean density is 3.954 g/cm³."]}, "run_times": ["melt and quench on the learned potential PET-MAD-S 1.6 (with VASP's single points, to correct its pressure), 6 runs (99 to 103 atoms): 4,812 to 11,141 s each on 4 vCPUs (AMD EPYC, Intel Xeon).", "r²SCAN+rVV10 relaxation in VASP, 6 runs (99 to 103 atoms): 323 to 1,337 s each on 16 vCPUs (AMD EPYC, Intel Xeon).", "r²SCAN response to a field in VASP, 4 runs (101 to 103 atoms): 905 to 2,277 s each on 16 vCPUs (AMD EPYC, Intel Xeon).", "r²SCAN+rVV10 force constants in VASP, 4 runs (101 to 103 atoms): 517 to 973 s each on 16 vCPUs (AMD EPYC).", "r²SCAN+rVV10 elastic constants in VASP, 6 runs (99 to 103 atoms): 1,105 to 1,644 s each on 16 vCPUs (AMD EPYC, Intel Xeon).", "HSE06 levels in VASP, 4 runs (101 to 103 atoms): 195 to 459 s each on 16 vCPUs (AMD EPYC, Intel Xeon).", "r²SCAN optical spectrum in VASP, 4 runs (101 to 103 atoms): 548 to 1,045 s each on 16 vCPUs (AMD EPYC, Intel Xeon)."]}